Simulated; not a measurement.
{"step": "H in the O vacancy → the vacancy + H on a nearby anion, in a cell of charge +1", "site": "a vacancy of O", "place": "6.4 Å into the amorphous InGaZn₄O₇ from interface 1, amorphous InGaZn₄O₇ under amorphous Al₂O₃", "stack": "amorphous Al₂O₃ on amorphous InGaZn₄O₇", "series": ["the reactions of one O vacancy (at O90, a vacancy of O) in a stack of amorphous Al₂O₃ on amorphous InGaZn₄O₇, by the reagent", "the step H in the O vacancy → the vacancy + H on a nearby anion, in a cell of charge +1, at the O vacancy of amorphous InGaZn₄O₇ in a stack of amorphous Al₂O₃ on amorphous InGaZn₄O₇, by its depth at interface 1, amorphous InGaZn₄O₇ under amorphous Al₂O₃"], "model": "The clean cell has 273 atoms and is 11.0 × 11.0 Å in the plane. It repeats 14 Å of amorphous InGaZn₄O₇ and 11 Å of amorphous Al₂O₃, with no vacuum. The periodic stack has 14 Å of amorphous InGaZn₄O₇ and 11 Å of amorphous Al₂O₃, with two abrupt interfaces and no hydrogen. Both glasses were melted and quenched together, with walls to keep their cations from mixing, on the learned potential NEP89, and then annealed on the learned potential PET-MAD, while a restraint kept the layers from polarising along the normal. This one was chosen from 10 that r²SCAN relaxed, by their energies, gaps, built-in fields and odd coordinations. r²SCAN aged it by keeping whichever of 490 local disturbances lowered it, and relaxed its atoms and its period at a fixed area. The disorder of so small a cell leaves a built-in field of about 0.6 V/nm in the amorphous Al₂O₃, in r²SCAN. It is one model of many possible local structures.", "method": "Plane-wave PAW DFT in our DFT code, with waves that fade out about a cutoff of 510 eV and end at 561, the one k-point (¼, ¼, ¼) and 0.01 eV of Gaussian smearing. A model of springs sketched routes for this step, with its possible partners and the sides from which they meet. A learned potential followed those, and proposed 4 routes. The meta-GGA r²SCAN took a single point at each one's top, and relaxed the ends of each, with all atoms free in a fixed lattice. It ran a climbing-image nudged elastic band of five inner images on 2 of them, and the one with about the lowest top is given, with a preference for the named bonds and for low ends. The screened hybrid HSE06 then relaxed that route's ends and band again. The values in the double range-separated hybrid HISS are single points on HSE06's structures. A charge's periodic images are removed by this study's own solution of Komsa and Pasquarello's model for layered dielectrics. A band edge is the bulk's in the same functional, lined up by the potential in its layer. Every functional's start, top and end were solved with a search for lower electronic states. This is one step at one site of one model, and another mechanism can be lower. The energies have no vibrations, tunnelling or temperature.", "known_errors": "Against 10 measured activation energies of H₂'s reaction with dangling bonds and of the H's loss, with zero-point terms, HSE06 was 0.35 eV off on average (16% of their size). That missed our marks, but beat predicting no change between like cases. The others' mean misses were: HISS 0.36 eV (17%), r²SCAN 0.39 eV (18%). At the Si and Ge of a channel, its barriers counted from H₂ in the gas were on average 0.33 eV too low (21%), and its energies to free an H atom 0.48 eV too high (18%). Some of the measured barriers count from H₂ dissolved in the oxide, which could move that first error by 0.1 eV (6%) either way. Those are all in Si, SiGe, SiC or SiO₂, and no other material's, passivant's or step's energy was checked. In 162 cases drawn at random, a wider search from another seed found a top over 0.1 eV lower in r²SCAN for 11, by up to 1.05 eV (65% of its barrier). In 124 cases, VASP's r²SCAN barrier on the same structures differed by 0.01 eV on average (0.9%).", "notes": ["In r²SCAN another route's end, with the products placed otherwise, lies 0.55 eV under this one's, so the barrier from there is that much higher.", "The two paths differ in whether Zn54–O138 changes, so some of the functionals' spread may come from that."], "conventions": "The reaction energy is the end's less the start's. Each is this route's own local minimum, with the reactants or the products side by side, and their lowest form can lie well under it. Atoms keep their numbers in the clean stack, but for added ones and the site's own H, which follow those, and z runs across the layers. Each near atom is given in one periodic image, so a bond may cross the cell's edge. An IAO charge is an atom's charge in our DFT code's intrinsic atomic orbitals. This thin cell's gap is wider than the bulk's, so it can hold a carrier on atoms that it would leave in a thick layer.", "bonds_in_HSE06": {"broken": ["In12–H274", "In14–H274"], "formed": ["In12–In14", "O249–H274"]}, "barrier_eV": {"HSE06": 0.97, "HISS": 1.1, "r²SCAN": 0.96}, "reverse_barrier_eV": {"HSE06": 1.18, "HISS": 1.25, "r²SCAN": 1.03}, "reaction_energy_eV": {"HSE06": -0.2, "HISS": -0.15, "r²SCAN": -0.07}, "agreement_of_the_functionals": {"spread_of_the_barrier": "0.14 eV, or 14% of HSE06's barrier", "all_give_the_reaction_energy_one_sign": true}, "paths": {"HSE06": {"distance_along_it_angstrom": [0.0, 0.63, 1.23, 1.75, 2.41, 3.15, 3.88], "uncorrected_energy_eV": [0.0, 0.02, 0.12, 0.38, 1.01, -0.06, -0.21], "lengths_angstrom": {"In12–In14": [3.56, 3.54, 3.49, 3.34, 3.1, 2.92, 2.89], "In12–H274": [2.0, 1.97, 1.91, 1.92, 2.22, 2.68, 3.02], "In14–H274": [1.85, 1.85, 1.81, 1.79, 1.92, 2.36, 2.56], "Zn55–H274": [2.51, 2.5, 2.43, 2.38, 2.22, 2.31, 2.44], "O249–H274": [2.75, 2.71, 2.51, 2.2, 1.46, 0.98, 0.97]}}, "r²SCAN": {"distance_along_it_angstrom": [0.0, 0.69, 1.44, 2.12, 2.7, 3.25, 3.77], "uncorrected_energy_eV": [0.0, 0.05, 0.38, 1.0, 0.18, -0.06, -0.09], "lengths_angstrom": {"In12–In14": [3.59, 3.56, 3.36, 3.12, 2.97, 2.9, 2.9], "In12–H274": [1.97, 1.93, 1.91, 2.23, 2.6, 2.91, 3.04], "In14–H274": [1.88, 1.86, 1.81, 1.92, 2.27, 2.5, 2.56], "Zn54–O138": [2.3, 2.36, 2.47, 2.48, 2.5, 2.56, 2.74], "Zn55–H274": [2.51, 2.46, 2.36, 2.22, 2.26, 2.41, 2.46], "O249–H274": [2.7, 2.59, 2.2, 1.46, 0.99, 0.97, 0.97]}}}, "hydrogen's_vibrations_in_r²SCAN": {"moving_atoms_with_all_others_held": ["H274"], "harmonic_modes_per_cm": {"start": [643, 760, 1450], "top": ["1133i", 864, 1226], "end": [631, 942, 3500]}, "zero_point_energy_to_add_eV": {"barrier": {"H": -0.047, "D": -0.033}, "reverse_barrier": {"H": -0.185, "D": -0.131}, "reaction_energy": {"H": 0.138, "D": 0.097}}}, "rates": {"about": "Estimates as (kT/h) exp(−barrier/kT), with any zero-point term above, and with no entropy or tunnelling. They are for atoms that already lie as at that end, so the supply of a reactant isn't in them. A barrier under 0.15 eV has none, nor has a path with no top between its ends, or an end that is held or that lies over a dip. The isotope ratio is from the harmonic partition functions of the modes above. An error of 0.1 eV is a factor of 18 at 125 °C, and of 6 at 400 °C.", "forward at 125 °C": {"log10_per_second": {"HSE06": 1.2, "HISS": -0.4, "r²SCAN": 1.4}, "spread_in_decades": 1.8, "rate_over_that_with_D_for_every_moving_H": 1.7}, "forward at 400 °C": {"log10_per_second": {"HSE06": 6.2, "HISS": 5.3, "r²SCAN": 6.3}, "spread_in_decades": 1.0, "rate_over_that_with_D_for_every_moving_H": 1.5}, "reverse at 125 °C": {"log10_per_second": {"HSE06": 0.3, "HISS": -0.6, "r²SCAN": 2.2}, "spread_in_decades": 2.8, "rate_over_that_with_D_for_every_moving_H": 5.2}, "reverse at 400 °C": {"log10_per_second": {"HSE06": 5.7, "HISS": 5.2, "r²SCAN": 6.8}, "spread_in_decades": 1.6, "rate_over_that_with_D_for_every_moving_H": 2.8}}, "electrons_in_HSE06": {"gap of amorphous InGaZn₄O₇, eV": 2.47, "start": {"iao_charges": {"H274": -0.25, "Ga11": 1.0, "In14": 1.0, "Zn64": 1.47, "Zn55": 1.49, "O249": -1.1}}, "top": {"iao_charges": {"H274": 0.08, "Ga11": 1.01, "In14": 0.82, "Zn64": 1.47, "Zn55": 1.49, "O249": -1.02}, "localised orbitals over the valence edge of amorphous InGaZn₄O₇": [{"eV": 0.53, "spin": "both", "filling": 1.0, "largest_shares": {"H274": 0.19, "O249": 0.17, "In14": 0.1, "O219": 0.07}}]}, "end": {"iao_charges": {"H274": 0.37, "Ga11": 1.0, "In14": 0.61, "Zn64": 1.47, "Zn55": 1.49, "O249": -0.9}, "localised orbitals over the valence edge of amorphous InGaZn₄O₇": [{"eV": 0.92, "spin": "both", "filling": 1.0, "largest_shares": {"In14": 0.24, "In12": 0.13, "O200": 0.07, "O253": 0.07}}]}}, "ends_in_HSE06": {"start": [{"atom": "H274", "bonds_angstrom": {"In14": 1.854, "In12": 1.997}, "bond_angles_degrees": [134.8]}, {"atom": "Ga11", "bonds_angstrom": {"O85": 1.874, "O200": 1.9, "O139": 1.944, "O108": 2.02, "O131": 2.048}}, {"atom": "In14", "bonds_angstrom": {"H274": 1.854, "O138": 2.048, "O128": 2.053, "O219": 2.077}, "bond_angles_degrees": [96.2, 100.7, 107.0, 108.3, 110.8, 133.3]}, {"atom": "Zn64", "bonds_angstrom": {"O88": 1.916, "O112": 1.987, "O103": 2.03, "O219": 2.117}, "bond_angles_degrees": [81.6, 88.7, 95.0, 98.2, 157.5, 169.3]}, {"atom": "Zn55", "bonds_angstrom": {"O249": 1.907, "O88": 1.933, "O105": 2.033, "O208": 2.05}, "bond_angles_degrees": [84.9, 92.5, 108.5, 116.5, 118.8, 129.7]}, {"atom": "O249", "bonds_angstrom": {"Ga8": 1.816, "Zn55": 1.907, "Zn45": 2.046}, "bond_angles_degrees": [109.8, 113.6, 113.9]}], "end": [{"atom": "H274", "bonds_angstrom": {"O249": 0.967}}, {"atom": "Ga11", "bonds_angstrom": {"O85": 1.868, "O200": 1.899, "O108": 1.916, "O139": 1.959, "O131": 2.143}}, {"atom": "In14", "bonds_angstrom": {"O138": 2.042, "O128": 2.181, "O219": 2.191, "In12": 2.889}, "bond_angles_degrees": [91.0, 97.5, 103.2, 110.1, 122.9, 125.8]}, {"atom": "Zn64", "bonds_angstrom": {"O88": 1.933, "O112": 1.983, "O103": 2.055, "O219": 2.098}, "bond_angles_degrees": [81.2, 88.6, 93.6, 98.7, 157.9, 173.4]}, {"atom": "Zn55", "bonds_angstrom": {"O88": 1.904, "O105": 1.976, "O208": 2.008, "O249": 2.013}, "bond_angles_degrees": [88.4, 95.1, 102.0, 112.5, 117.8, 135.1]}, {"atom": "O249", "bonds_angstrom": {"H274": 0.967, "Ga8": 1.913, "Zn55": 2.013, "Zn45": 2.294}, "bond_angles_degrees": [101.9, 104.2, 105.2, 108.7, 115.7, 120.1]}]}, "near_atoms_in_HSE06_angstrom": {"start": {"H274": [-0.88, -0.14, -1.03], "O249": [0.43, -0.61, 1.34], "In14": [-1.74, 0.92, 0.23], "Zn55": [0.31, -2.04, 0.09], "In12": [0.55, 0.17, -2.39], "O105": [1.44, -1.58, -1.54], "O128": [-0.51, 2.5, 0.68], "O219": [-2.52, -0.64, 1.34], "Zn45": [-1.09, -0.76, 2.71], "Ga8": [2.07, -0.43, 2.09], "O88": [-1.25, -3.18, 0.22], "Zn63": [0.75, 2.31, 2.39], "O91": [3.3, 0.02, 0.84], "O108": [-0.14, -1.51, -3.85], "Zn64": [-2.89, -2.21, -0.03], "O200": [-1.25, 0.82, -3.38], "O142": [-0.66, 0.95, 3.6], "O96": [2.16, 1.14, 3.03], "O102": [-0.46, -2.82, 2.78], "O208": [1.36, -3.77, 0.45], "Zn31": [1.38, -3.33, 2.42], "Ga11": [-2.03, -0.81, -3.95], "O78": [2.67, -1.95, 3.03], "Zn41": [-0.38, -4.85, -0.53]}, "top, those over 0.1 Å from the start": {"H274": [0.0, 0.0, 0.0], "O249": [0.51, -0.63, 1.21], "In14": [-1.66, 0.96, -0.05], "Zn55": [0.39, -2.18, 0.05], "In12": [0.46, 0.15, -2.17], "O105": [1.6, -1.63, -1.46], "O219": [-2.47, -0.57, 1.21], "Zn45": [-1.1, -0.71, 2.61], "O108": [-0.45, -1.6, -3.09], "O200": [-1.32, 0.87, -3.25], "O208": [1.42, -3.84, 0.49], "Ga11": [-2.02, -0.84, -3.8]}, "end, those over 0.1 Å from the start": {"H274": [0.59, 0.15, 0.79], "O249": [0.62, -0.64, 1.34], "In14": [-1.64, 0.86, -0.26], "Zn55": [0.35, -2.15, 0.03], "In12": [0.37, 0.15, -2.22], "O128": [-0.5, 2.41, 0.77], "O219": [-2.44, -0.57, 1.19], "Zn45": [-1.23, -0.69, 2.69], "Ga8": [2.3, -0.44, 2.23], "O108": [-0.35, -1.58, -3.45], "Zn64": [-2.83, -2.17, -0.11], "O200": [-1.33, 0.86, -3.43], "O102": [-0.43, -2.73, 2.72]}}, "other_routes_in_r²SCAN": ["Its top lies 0.11 eV over the given one's."], "run_times": ["r²SCAN relaxation in our DFT code (273 atoms): 41 s on 16 vCPUs (AMD EPYC).", "r²SCAN single point with a search for lower states in our DFT code, 4 runs (273 atoms): 156 to 232 s each on 16 vCPUs (AMD EPYC).", "sketches of the reaction's routes from a model of springs: 5 s on 2 vCPUs (AMD EPYC).", "searches for saddles and their ends with a learned potential, and not DFT (273 atoms): 50 s on one shared H100.", "r²SCAN single point in our DFT code, 4 runs (273 atoms): 39 to 62 s each on 16 vCPUs (AMD EPYC).", "r²SCAN relaxation of a reaction's end in our DFT code, 8 runs (273 atoms): 121 to 187 s each on 16 vCPUs (AMD EPYC).", "r²SCAN elastic band in our DFT code, 2 runs (273 atoms): 922 to 2,175 s each on 16 vCPUs (AMD EPYC, Intel Xeon).", "HSE06 relaxation in our DFT code (273 atoms): 400 s on 16 vCPUs (AMD EPYC).", "HSE06 single point with a search for lower states in our DFT code (273 atoms): 607 s on 32 vCPUs (AMD EPYC).", "HSE06 relaxation of a reaction's end in our DFT code, 2 runs (273 atoms): 17 to 22 s each on one H200.", "HSE06 elastic band in our DFT code (273 atoms): 100 s on one H100.", "HSE06 single point with a search for lower states in our DFT code, 2 runs (273 atoms): 37 to 46 s each on one H200.", "HSE06 single point with a search for lower states in our DFT code (273 atoms): 40 s on one H100.", "HISS single point with a search for lower states in our DFT code (273 atoms): 71 s on one H100.", "HISS single point with a search for lower states in our DFT code (273 atoms): 625 s on 32 vCPUs (AMD EPYC).", "HISS single point with a search for lower states in our DFT code, 2 runs (273 atoms): 55 to 61 s each on one H200.", "r²SCAN displacements of hydrogen in our DFT code, 3 runs (273 atoms): 194 to 271 s each on 16 vCPUs (AMD EPYC, Intel Xeon)."]}